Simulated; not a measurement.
{"formula": "V5Mo4", "space_group": "I4/mmm", "property": "plasma frequency and Fermi velocity", "method": {"name": "r²SCAN", "program": "The DFT code and BoltzTraP2 26.3.1", "known_error": "In our tests on 28 metals, its plasma frequencies missed the measured ones by 13% in the median and were mostly too high, most of all in the magnets Fe and FeSn, at 1.7 and 2.6 times the measured."}, "notes": ["BoltzTraP2 interpolated the bands from 1011 irreducible k-points. The sums over the Fermi surface are at 300 K, without spin–orbit coupling. The plasma frequency is Drude's, unscreened. All electrons are taken to have one mean free path λ, which isn't calculated. Correlations that make electrons heavier are left out."], "values": {"plasma_frequency_eV": 6.5, "rms_fermi_velocity_1e5_m_per_s": 5.14, "resistivity_times_mean_free_path_1e-16_ohm_m2": 6.48, "lowest_plasma_frequency_eV": 6.19, "highest_plasma_frequency_eV": 7.09, "resistivity_times_mean_free_path_along_best_axis_1e-16_ohm_m2": 5.52, "resistivity_times_mean_free_path_along_worst_axis_1e-16_ohm_m2": 7.1}, "structure": {"cell": {"a": 9.15, "c": 3.052}, "sites": [["V", "2a", 0, 0, 0], ["V", "8i", 0.335, 0, 0], ["Mo", "8h", 0.3333, 0.3333, 0]], "relaxed_in": "r²SCAN", "starting_structure": "a calculated one from the Alexandria database"}, "ground_state": {"method": "r²SCAN", "program": "dft", "energy_above_hull_meV_per_atom": 15, "magnetic_order": "none"}, "notes_on_the_results": {"notes": ["The plasma frequency is 6.19 eV in the ab plane and 7.09 along c, with a root mean square of 6.50. On their own k-mesh, these sums have 0.87 states per eV and atom at the Fermi level.", "The resistivity times λ is 7.10 × 10⁻¹⁶ Ω m² in the ab plane and 5.52 along c, with a harmonic mean of 6.48."]}, "run_times": {"this_property": ["r²SCAN single point with band energies (9 atoms, 375 k-points, bands at 78 k-points): 33 s on 4 vCPUs (Intel Xeon).", "r²SCAN single point with band energies, 6 runs (9 atoms, 375 k-points): from 7 s (bands at 165 k-points) to 20 s (bands at 1,011 k-points) on 16 vCPUs, summing to 82 s.", "BoltzTraP2, band interpolation and Boltzmann transport, 4 runs (9 atoms): from 13 s (12 bands, 165 irreducible k-points) to 24 s (12 bands, 1,011 irreducible k-points) on 4 vCPUs (AMD EPYC), summing to 65 s.", "Together these used 28 vCPU-minutes."]}}